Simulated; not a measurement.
{"formula": "VBSe3", "space_group": "R-3", "property": "magnetic ground state among collinear orders", "method": {"name": "r²SCAN+rVV10", "program": "dft", "known_error": "On metals of V to Ni other than oxides and halides in our tests, it told rightly whether a magnet has a net moment or is an antiferromagnet in 82 of 96, made strong magnets' net moments 14% too large on average, and gave moments to 13 of 22 that have no magnetic order. Its competing phases and elements may have used any of our builds. Put on one zero, their energies agreed within 0.13 meV per atom in nine of ten, but about one magnetic run in fifty ended in another state."}, "notes": ["The moments are spins alone, and a site's is that within a sphere whose radius is about 0.4 of its atom's shortest bond.", "The polarisation is averaged over about 0.1 eV.", "Moments that are too large can reverse the polarisation's sign, as they do in iron.", "In our tests, without rVV10, r²SCAN made most magnetic metals' net moments too large, a few by over half. A weak moment can be several times too large, and even a large one may not be real.", "Without a U, r²SCAN+rVV10 can turn an insulating sulfide or selenide with moments into a metal, as r²SCAN did GaV₄S₈ in our tests, though most such metals had no gap in HSE06 either."], "caution": "Some of these results are doubtful; see the notes after them.", "values": {"magnetic_order": "ferromagnetic", "kind_of_order_is_decided_in_this_method": false, "net_moment_μB_per_formula_unit": 1.09, "magnetisation_T": 0.14, "site_moments_μB": {"V": 1.38, "Se": -0.08}, "spin_polarisation_at_fermi_level_percent": 73, "list_of_orders": [{"order": "parallel spins", "energy_meV_per_magnetic_atom": 0}, {"order": "spins opposed in none of the V–V pairs at 3.47 Å, all at 5.98 Å and all at 6.91 Å", "energy_meV_per_magnetic_atom": 2.3}, {"order": "spins opposed in 1/3 of the V–V pairs at 3.47 Å, none at 5.98 Å and 4/9 at 6.91 Å", "energy_meV_per_magnetic_atom": 29}, {"order": "spins opposed in 1/3 of the V–V pairs at 3.47 Å, all at 5.98 Å and 5/9 at 6.91 Å", "energy_meV_per_magnetic_atom": 31}, {"order": "spins opposed in all of the V–V pairs at 3.47 Å, none at 5.98 Å and 2/3 at 6.91 Å", "energy_meV_per_magnetic_atom": 141}]}, "structure": {"cell": {"a": 6.017, "c": 17.923}, "sites": [["V", "6c", 0, 0, 0.1669], ["B", "6c", 0, 0, 0.4522], ["Se", "18f", 0.0008, 0.323, 0.5834]], "relaxed_in": "r²SCAN+rVV10", "starting_structure": "a calculated one from the Alexandria database"}, "ground_state": {"method": "r²SCAN+rVV10", "program": "dft", "energy_above_hull_meV_per_atom": 67}, "notes_on_the_results": {"notes": ["By their coarse meshes of k-points, the list's energies can be several meV off.", "The magnetic order is undecided, since the lowest states are too close to rank with confidence. One of them has opposed spins and no net moment, and the values are for another.", "This is the lowest state found from 19 collinear starts. The list's distances and energies, per V, are from rougher runs with fewer k-points, on the structure relaxed from parallel spins. With the two compared states relaxed and with the full k-points, the best other state lies 1.8 meV per V higher. The list leaves out further states, from +31 up.", "It isn't a half-metal: the minority spin has a gap of 0.86 eV, but the Fermi level lies 0.27 eV below it."]}}